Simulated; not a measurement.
{"formula": "Li4Cu3MnO8", "space_group": "R-3m", "property": "electric field gradients and quadrupole couplings", "method": {"name": "r²SCAN+U (U = 3 eV on Cu and 1.7 eV on Mn)", "program": "dft", "known_error": "In our tests on 74 crystals, none a known magnet or with a U, 83 quadrupole couplings lay typically 10% from the measured ones, but small ones can be far off, and in four salts with nearly degenerate d orbitals Fe's Mössbauer splittings were mostly 1.6 to 3 times too large."}, "notes": ["The gradients are for atoms at rest. Vzz is the tensor's principal value of largest size. A coupling is the size of eQVzz/h, for the isotope's tabulated quadrupole moment Q (Stone, IAEA, INDC(NDS)-0833, 2021). A site's number counts its element's sites in the structure's order.", "The gradients are those of the magnetic state, whose order, uneven filling of the orbitals or slight distortion can give a site a gradient or an asymmetry that the structure's symmetry forbids. Where it makes a site's atoms differ, the largest is given. An NQR line leaves out the hyperfine field of that order, which would split it.", "The remaining notes are on the crystal's structure and ground state.", "r²SCAN+U can choose the wrong magnetic order, or give one to a crystal that really has none."], "caution": "Some of these results are doubtful; see the notes after them.", "values": {"sites": {"Li1": {"Vzz_1e21_V_per_m2": 0.05, "asymmetry": 0.0, "isotope": "7Li", "quadrupole_coupling_size_MHz": 0.045, "highest_NQR_line_MHz": 0.023}, "Li2": {"Vzz_1e21_V_per_m2": -0.03}, "Cu": {"Vzz_1e21_V_per_m2": 5.95, "asymmetry": 0.0, "Vzz_axis": "towards a neighbouring O", "isotope": "63Cu", "quadrupole_coupling_size_MHz": 31.7, "highest_NQR_line_MHz": 15.8}, "Mn": {"Vzz_1e21_V_per_m2": 0.13, "asymmetry": 0.0, "isotope": "55Mn", "quadrupole_coupling_size_MHz": 1.04, "highest_NQR_line_MHz": 0.313}, "O1": {"Vzz_1e21_V_per_m2": -1.68, "asymmetry": 0.0, "isotope": "17O", "quadrupole_coupling_size_MHz": 1.04, "highest_NQR_line_MHz": 0.313}, "O2": {"Vzz_1e21_V_per_m2": 2.56, "asymmetry": 0.38, "isotope": "17O", "quadrupole_coupling_size_MHz": 1.59, "highest_NQR_line_MHz": 0.463}}}, "structure": {"cell": {"a": 5.801, "c": 14.208}, "sites": [["Li", "3a", 0, 0, 0], ["Li", "9e", 0.5, 0, 0], ["Cu", "9d", 0.5, 0, 0.5], ["Mn", "3b", 0, 0, 0.5], ["O", "6c", 0, 0, 0.2389], ["O", "18h", 0.156, 0.844, 0.577]], "relaxed_in": "r²SCAN+U (U = 3 eV on Cu and 1.7 eV on Mn)", "starting_structure": "a calculated one from the Alexandria database"}, "ground_state": {"method": "r²SCAN+U", "program": "dft", "energy_above_hull_meV_per_atom": 52, "magnetic_order": "antiferromagnetic", "kind_of_order_is_decided_in_this_method": false}, "notes_on_the_results": {"notes": ["Among the atoms of Cu, Vzz lies along 3 different directions.", "By Löwdin's projections, Cu's d orbitals hold 9.16 electrons, and dxy + dx²−y² − (dxz + dyz)/2 − dz² is +0.23, with z along the axis of Vzz. These counts move charge from anions to cations, so they compare only between sites with like neighbours, and to about 0.03 electron. A positive imbalance makes Vzz more positive, but uneven p orbitals, which aren't counted, often outweigh it.", "At Li1, Li2, Mn, O1 and O2, a coarser mesh of k-points may change the gradient by up to a quarter, or by 0.04 × 10²¹ V/m² where it is small.", "At Li2 the asymmetry comes out as 0.94, and 7Li's coupling and highest NQR line as 0.033 and 0.019 MHz. Only Vzz is given as a value, and it shows only that the gradient is near zero, since in a metal so small a one may be mostly the k-mesh's noise.", "Where the asymmetry is near 1, Vzz's sign and axis say little.", "The remaining notes are on the crystal's structure and ground state.", "The magnetic order is undecided, since the lowest states are too close to rank with confidence.", "The Mn ions lie on a symmetry axis and, by a rough count from the net moment, may have their d level partly filled. Uniform strains that split it led to no clearly lower state, but no run started from a Jahn–Teller distortion that alternates from ion to ion. So r²SCAN+U could have missed a gap that needs such a distortion, or an order of the orbitals or charges.", "The electrons with a U may settle in several states, and this is the lowest that a search found in this cell.", "The ground state's Fermi level lies about 0.3 eV above a gap of about 0.7 eV, with 2 electrons between them for every 32 atoms, and about 0.4 eV below a gap of about 0.3 eV, with 4 holes between them for every 32 atoms.", "The crystal comes out as a metal with its U, which suits insulators: a U favours moments, and an order of charges or orbitals that would open a gap can be missed."]}, "run_times": {"this_property": ["r²SCAN+U single point with electric field gradients, 2 runs (32 atoms, spin-polarised): 39 s (196 k-points) and 90 s (392 k-points) on 16 vCPUs (Intel Xeon).", "r²SCAN+U single point (32 atoms, 864 k-points, spin-polarised): 3.6 min on 16 vCPUs (Intel Xeon).", "Together these used 92 vCPU-minutes."]}}